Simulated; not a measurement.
{"formula": "Ba3Ta2Se9", "space_group": "P2_1/c", "property": "relaxed structure and ground state", "method": {"name": "RPBE", "program": "dft", "in_general": "The crystal is relaxed with density functional theory in a plane-wave PAW code, using RPBE, a GGA functional, with spin. DFT starts from a learned potential's guess (PET-MAD or PET-OMat) where that lies near the starting structure, and from the starting structure too where the guess goes far. A few collinear magnetic orders are tried wherever a moment survives, and the relaxation keeps the starting symmetry unless such an order lowers it. All this is at 0 K, for perfectly ordered crystals, without zero-point energy, spin–orbit coupling, a Hubbard U or long-range dispersion forces."}, "values": {"volume_Å3_per_atom": 33.42, "density_g_per_cm3": 5.27, "formation_energy_eV_per_atom": -1.243, "band_gap_eV": 1.68, "least_direct_gap_eV": 1.68, "magnetic_order": "none"}, "structure": {"cell": {"a": 7.76, "b": 13.135, "c": 18.361, "beta": 90.87}, "sites": [["Ba", "4e", 0.2152, 0.0939, 0.0722], ["Ba", "4e", 0.2596, 0.0191, 0.4093], ["Ba", "4e", 0.2245, 0.7855, 0.7258], ["Ta", "4e", 0.1993, 0.0785, 0.8424], ["Ta", "4e", 0.2432, 0.0812, 0.6424], ["Se", "4e", 0.0106, 0.0091, 0.2422], ["Se", "4e", 0.0237, 0.6426, 0.5762], ["Se", "4e", -0.0214, 0.199, 0.6237], ["Se", "4e", 0.1568, 0.5732, 0.0745], ["Se", "4e", 0.2033, 0.2368, 0.743], ["Se", "4e", 0.3413, 0.5463, 0.4204], ["Se", "4e", 0.4015, 0.2368, 0.8547], ["Se", "4e", 0.4583, 0.4872, 0.2334], ["Se", "4e", 0.4306, 0.1619, 0.5548]], "relaxed_in": "RPBE", "starting_structure": "a measured one from the Crystallography Open Database", "before_relaxation": {"space_group": "P2_1/c", "cell": {"a": 7.358, "b": 12.374, "c": 17.593, "beta": 97.36}, "sites": [["Ba", "4e", 0.2377, 0.0887, 0.084], ["Ba", "4e", 0.2449, 0.0703, 0.4203], ["Ba", "4e", 0.246, 0.7416, 0.7472], ["Ta", "4e", 0.2196, 0.0565, 0.8505], ["Ta", "4e", 0.2747, 0.0656, 0.6539], ["Se", "4e", 0.0017, 0.025, 0.2511], ["Se", "4e", 0.0022, 0.6521, 0.582], ["Se", "4e", 0.0106, 0.1902, 0.6153], ["Se", "4e", 0.2022, 0.5868, 0.0711], ["Se", "4e", 0.256, 0.2295, 0.7588], ["Se", "4e", 0.3127, 0.5838, 0.4398], ["Se", "4e", 0.4675, 0.2045, 0.8821], ["Se", "4e", 0.4916, 0.5177, 0.2596], ["Se", "4e", 0.4952, 0.1578, 0.585]]}}, "measured": ["The calculation began from the structure of COD 4337480 (Chung and Lee, Inorganic Chemistry, 2013, doi:10.1021/ic4013763)."], "notes_on_the_results": {"notes": ["Relaxed Ba₃Ta₂Se₉: space group P2_1/c, 56 atoms in the primitive cell, 33.42 Å³ per atom, 5.27 g/cm³", "Neighbours: Ba1 has 8 Se at 3.33 to 3.85 Å [1 more Se at 4.37 Å]. Ba2 has 8 Se at 3.33 to 3.60 Å. Ba3 has 10 Se (7 at 3.31 to 3.66 and 3 at 4.22 to 4.40 Å) and 1 Ta at 4.18 Å [1 more Se at 4.51 Å]. Ta1 has 6 Se at 2.43 to 2.99 Å. Ta2 has 6 Se (5 at 2.43 to 2.78 and 1 at 3.15 Å) [TaSe₆ octahedron, uneven bonds, angles 63 to 102°]. Se1 has 2 Ta at 2.51 and 3.15 Å and 4 Ba (3 at 3.31 to 3.69 and 1 at 4.22 Å). Se2, Se4 and Se9 have 1 Ta at 2.43 to 2.47 Å and 3 Ba at 3.33 to 3.66 Å. Se3 has 1 Ta at 2.59 Å, 1 Se at 2.82 Å (Ta–Se–Se 62°) and 3 Ba (1 at 3.40, 1 at 3.42 and 1 at 3.46 Å). Se5 has 2 Se at 2.54 and 2.82 Å, 2 Ta at 2.77 and 2.78 Å and 2 Ba at 3.44 and 3.85 Å. Se6 has 1 Ta at 2.43 Å and 2 Ba at 3.49 and 3.50 Å. Se7 has 1 Se at 2.54 Å, 1 Ta at 2.61 Å (Se–Se–Ta 65°) and 2 Ba at 3.34 and 3.54 Å. Se8 has 2 Ta at 2.51 and 2.99 Å (84° apart) and 2 Ba at 3.46 and 3.49 Å. The shortest Ta–Ta distance is 3.69 Å.", "DFT ends in this structure both from the starting structure and from a learned potential's guess.", "Formation energy: −1.243 eV per atom, from bcc Ba (space group Im-3m), bcc Ta (space group Im-3m) and trigonal Se (space group P3_121).", "Magnetism: no moments survive from a start with parallel spins.", "Band gap (RPBE): 1.68 eV, direct, at Γ. The conduction bands are as low at a point near k = (0.31, 0.15, 0.08), to within 0.01 eV. Here k is in the reciprocal axes of the conventional cell."]}, "run_times": {"this_calculation": ["The learned potential PET-MAD, first guess at the structure, which DFT may not use (56 atoms): 14 s on 4 vCPUs (AMD EPYC).", "RPBE single point, 3 runs (56 atoms): from 29 s to 57 s (both of those: 6 k-points, spin-polarised) on 16 vCPUs, summing to 2.1 min.", "RPBE relaxation, 4 runs (56 atoms): from 21 s (4 k-points, 2 steps) to 4.3 min (6 k-points, 16 steps) on 16 vCPUs, summing to 7.6 min.", "RPBE single point with band energies, 3 runs (56 atoms, 6 k-points): from 65 s (bands at 16 k-points) to 89 s (bands at 32 k-points) on 16 vCPUs, summing to 3.7 min.", "Together these used 3.6 vCPU-hours."]}}